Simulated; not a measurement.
{"title": "F₂ breaking the Si–Si dimer bond of (*Si)₂(*SiF)SiF, on Si(100)-(2×1), with one F on each dimer atom (doped with As)", "sort": "cleavage of a dimer bond", "process": "chemical etching, by neutral molecules or atoms in a vacuum, with no ions, light or solvent", "equation": "(*Si)₂(*SiF)SiF + F₂(g) → (*Si)₂SiF₂ + *SiF₂", "notation": "A star marks an atom that is bound to the rest of the solid, a dot a dangling bond, and (g) one molecule or atom in the gas.", "surface": "Si(100)-(2×1), with one F on each dimer atom. As took the place of one Si atom below the surface, two bonds from the reacting atom. The cell is neutral.", "molecules": ["F₂, fluorine"], "series": [{"series": "A molecule breaks one of a surface atom's bonds (the proton's relay: none; the surface: Si(100)-(2×1), with one F on each dimer atom; the site: 1; the bond: to *SiF (a dimer bond); the atom's end groups: F; the atom's bonds to the solid: 3; the dopant: As)", "what_changes": "the etchant", "here": "F₂"}, {"series": "A molecule breaks one of a surface atom's bonds (the etchant: F₂; the proton's relay: none; the surface: Si(100)-(2×1), with one F on each dimer atom; the site: 1; the atom's end groups: F; the atom's bonds to the solid: 3; the dopant: As; the kind of bond: one to the solid)", "what_changes": "the bond", "here": "to *SiF (a dimer bond)"}, {"series": "A molecule breaks one of a surface atom's bonds (the etchant: F₂; the proton's relay: none; the surface: Si(100)-(2×1), with one F on each dimer atom; the site: 1; the bond: to *SiF (a dimer bond); the atom's end groups: F; the atom's bonds to the solid: 3)", "what_changes": "the dopant", "here": "As"}, {"series": "A molecule breaks one of a surface atom's bonds (the etchant: X₂; the proton's relay: none; the surface: Si(100)-(2×1), with one X on each dimer atom; the site: 1; the bond: to *SiX (a dimer bond); the atom's end groups: X; the atom's bonds to the solid: 3; the dopant: As)", "what_changes": "the halogen X", "here": "F"}], "method": {"slab": "The slab was cut from the bulk crystal, with 7 atomic layers and an H-capped back. The lowest 2 layers and their H are held. For this record DFT relaxed all but the 32 held atoms of the slab's 80 (Si₅₅AsH₁₆F₈), in a periodic cell of 10.87 by 10.87 Å at 90° (1.18 nm²) that is 25 Å high. The cell's sides and the held atoms' places were set beforehand, with our DFT code, another plane-wave PAW code.", "dft": "Plane-wave PAW DFT in VASP 6.6.1, with a cutoff of 500 eV, a 2×2 mesh of k-points shifted from Γ by 0.5 and 0.5 of a step, Gaussian smearing of 0.01 eV and a dipole correction. Each gas is one molecule in a box, at the same cutoff. The PAW datasets are VASP's As_GW, F_GW_new, H_GW and Si, whose projectors are applied in real space on slabs. Structures were converged on r²SCAN+rVV10's own forces, to 0.03 eV/Å unless a doubt says otherwise, by our optimiser, in which a learned potential only chooses the next point. Each energy is then a single point from a fresh start, with its total moment held at a whole number. Where a closed shell on a slab had orbitals that polarise easily, or a narrow gap, a start with opposed moments was tried too, and a triplet if that won, if the gap was narrow or, in r²SCAN+rVV10, if one atom had filled and empty levels close together. A molecule with a small gap was tried at other total moments. Other methods began from r²SCAN+rVV10's moments, and on a slab kept an open shell's total. The lowest state is given, and that search can miss a lower one. The values in HSE06-D3(BJ), rev-vdW-DF2 and RPBE are such single points on r²SCAN+rVV10's structures, and not those methods' own minima or saddles. RPBE has no dispersion term, so can put a state that dispersion binds, as it does a large adsorbed molecule, far too high. Short launches in RPBE start each run, seed its spins, and print the charges of r²SCAN+rVV10's orbitals, which they then hold still. Their energies and forces, of which VASP can warn, aren't used. HSE06's exact exchange is on VASP's coarser grid (PRECFOCK = Fast), which by an estimate puts about 1% of such cases off by 0.02 to 0.05 eV, or over 10% of a small value.", "search": "Paths were searched with the potential PET-MAD (PET-MAD-S 1.6, learned from r²SCAN without spin), with D3(BJ) added. From 1 choice of reacting atoms it relaxed 80 poses with the bonds half made, tried to climb from 16 of them to saddles, and drove the bonds from 26 other starts, and found 1 path. One of the lowest paths was then tried in DFT. A path, or another reaction altogether, may exist. Beside those counts, a second search from 31 new starts, with another learned potential, offered DFT no further path. Paths that begin after some other reaction were refused. That was so for 3 of the first search's tries, so another reaction may come first. Products with no other broken bond were also sought from every side of the bond. In a further try DFT led the etchant to the bond along 1 open line, which PET-MAD had helped to choose. On a line, one of the etchant's atoms was held near points 0.2 Å apart while the rest relaxed roughly, and was then let go. Saddles were sought freely from the humps of any line that ended as asked. Of 1 start, none gave the step's new bonds with no other change, and 1 took the etchant to another atom or bond.", "zero_point_terms": "They are harmonic, from the vibrations of 10 atoms at and around the reacting bonds, with all the others held. DFT's are from central differences of 0.03 Å, which soften the turning of an X–H, so that a free H₂'s or HF's reads up to about 200i cm⁻¹. "}, "known_errors": ["Where 17 saddles from the same search were set against experiments, mostly for small molecules on silicon and metals, r²SCAN+rVV10's energy from the gas was off by 0.38 eV on average (70% of their mean size), and too low in 16. Against seven measured activation energies of eliminations from silanes, halodisilanes and germanes in the gas, r²SCAN+rVV10 with zero-point terms was off by 0.18 eV on average (8%), and missed our mark on the changes between like reactions (0.28 eV off, or about 100% of their mean size). On those molecules ωB97M-V (7%) and CCSD(T) (5%) met our marks. The highest step of one atom's removal didn't predict the measured activation energies of eight whole etches of Si and SiO₂, and missed our mark. Three of those, all by halogens or their atoms, had a stage for which no path to a stable product was found, and the other five were off by 0.8 eV on average (about 80%). These checks, and any counts of repeated searches, are from calculations in our DFT code, another code. The quickest 26 of 28 steps that were searched afresh in both codes had the same sort of outcome, though in one a search found only a part of the path. Their r²SCAN+rVV10 barriers and other energies differed by a mean 0.018 eV (under 2%), and by at most 0.05 eV but for two reaction energies (0.13 and 0.28 eV), whose searches probably found different products. The other 2 weren't compared.", "In a random 44 steps with a whole barrier, a harder search from another seed moved that by a mean 0.04 eV (3%), and lowered no highest saddle by over 0.05 eV, but in two it found only a barrier 0.3 or 0.5 eV (5 or 48%) higher. Of eight with a partial or stray path, it lowered one by 1.05 eV (75% of those barriers' mean). Of 11 with no barrier, it gave a saddle in one. ", "Energies are electronic ones, extrapolated to no smearing, with no zero-point, thermal or entropy terms and no spin–orbit coupling. They hold for this slab and coverage, and the slab's size wasn't varied for this case.", "One dopant atom in so small a slab is very heavy doping (about 2% of its Si atoms), with no depletion layer. Where its carrier leaves the band for the reacting site, the k-mesh is coarse: in our DFT code a finer one lowered two such barriers on B-doped Si by 0.09 eV (6%). "], "doubts": ["In this step both of the molecule's halves form new bonds. A step in which one atom is taken and the rest escapes as a radical wasn't searched, and may be easier.", "Some of these results are doubtful; see the notes after them."], "reacting_bonds": {"mechanism_searched": "The reacting Si atom gains F, and the Si atom from which it parts gains F.", "where_the_product's_search_began": "directly", "bonds_to_form": ["Si49–F81", "Si52–F82"], "bonds_to_break": ["F81–F82", "Si49–Si52"]}, "outcome": "No path for this step was found, so the barrier is unknown. The search ended thus: “The etchant had already reacted where the path began.” The product is the lowest that a separate search with the potential found, relaxed by DFT.", "values": [{"quantity": "barrier", "definition": "No path was found.", "eV": null}, {"quantity": "reaction energy", "definition": "The energy of the surface after the step less that of the reactants apart. It's negative where the step releases energy.", "eV": {"r²SCAN+rVV10": -8.42, "HSE06-D3(BJ)": -8.09, "rev-vdW-DF2": -7.86, "RPBE": -7.14}, "agreement": "The slab's 3 methods with dispersion agree on the sign, and span 0.56 eV, or 7% of r²SCAN+rVV10's value. RPBE, without dispersion, has the same sign as r²SCAN+rVV10.", "zero_point_term_to_add_eV": {"r²SCAN+rVV10": 0.09}}], "notes": ["HSE06-D3(BJ)'s values, and any that build on them, are less sure for the surface before the step and the surface after the step, where r²SCAN+rVV10's gap is under 0.3 eV, since exact exchange on so few k-points can open a false gap."], "states": {"about": "All of these are r²SCAN+rVV10's, unless a key names another method. An atom's number is its place in the cell, and a bonded neighbour is any atom within about 1.3 times the sum of the covalent radii, which at a saddle can be a mere contact. Energies count from the surface before the step, with any arriving gas far away. An atom's moment is that within its Voronoi cell. A slab's gap and edges are those of the whole thin slab at its k-points, surface states and underside included, so they aren't the material's own. Those points omit Γ, so they can overstate even the slab's gap, and serve only to compare states. Where a molecule has no bound empty level, its LUMO is a state of its box. The dipole is the whole cell's, and is positive where its positive end is on top. Bader's charges are left out where their basins were doubtful, and on a slab with covalent bonds between like atoms, where their signs can mislead. Hirshfeld's are on another scale, and are usually several times smaller. ", "in_order": [{"state": "the surface before the step", "is": "a minimum", "lengths_Å": {"Si49–Si52": 2.41}, "bonded_neighbours_Å": {"Si49": "F73 1.60, Si48 2.34, Si41 2.35, Si52 2.41", "Si52": "F76 1.60, Si43 2.34, Si44 2.35, Si49 2.41"}, "hirshfeld_charges_e": {"Si49": 0.18, "Si52": 0.18}, "moments_muB": {"cell": 1.0}, "gap_eV": {"r²SCAN+rVV10": 0.0, "HSE06-D3(BJ)": 0.0}, "dipole_e_Å": -1.04}, {"state": "the arriving gas", "is": "a molecule of F₂", "lengths_Å": {"F81–F82": 1.4}, "bonded_neighbours_Å": {"F81": "F82 1.40", "F82": "F81 1.40"}, "hirshfeld_charges_e": {"F81": 0.0, "F82": 0.0}, "homo_lumo_gap_eV": {"r²SCAN+rVV10": 4.66, "HSE06-D3(BJ)": 7.13}}, {"state": "the surface after the step", "is": "a minimum", "energy_eV": -8.42, "lengths_Å": {"Si49–F81": 1.58, "Si52–F82": 1.58, "F81–F82": 2.55, "Si49–Si52": 4.2}, "bonded_neighbours_Å": {"Si49": "F81 1.58, F73 1.60, Si48 2.33, Si41 2.35", "Si52": "F82 1.58, F76 1.60, Si43 2.33, Si44 2.35", "F81": "Si49 1.58", "F82": "Si52 1.58"}, "hirshfeld_charges_e": {"Si49": 0.33, "Si52": 0.33, "F81": -0.17, "F82": -0.17}, "moments_muB": {"cell": 1.0}, "gap_eV": {"r²SCAN+rVV10": 0.0, "HSE06-D3(BJ)": 0.0}, "dipole_e_Å": -1.04}]}, "structures": {"about": "Positions in Å of the reacting groups and the atoms that hold them, with the vacuum along +z. The minima and saddles are r²SCAN+rVV10's. The slab is periodic in its plane, so two bonded atoms may be printed a cell apart.", "the surface before the step": "Si41 4.11 6.76 13.73; Si43 4.01 1.40 13.71; Si44 6.76 4.11 13.73; Si48 1.40 4.01 13.71; Si49 3.21 4.92 14.88; Si52 4.92 3.21 14.88; F73 2.84 5.34 16.38; F76 5.34 2.85 16.38", "the surface after the step": "Si41 4.13 6.83 13.71; Si43 4.01 1.37 13.70; Si44 6.83 4.13 13.71; Si48 1.37 4.01 13.71; Si49 2.59 5.56 14.95; Si52 5.56 2.59 14.95; F73 1.52 6.67 15.41; F76 6.66 1.52 15.42; F81 3.19 4.99 16.30; F82 4.99 3.19 16.30"}, "notes_on_the_results": {"doubts": ["In the surface before the step and the surface after the step the slab has no gap over its k-points, as where a carrier spreads through it, so its total moment is only the one that was imposed. "]}, "run_times": ["r²SCAN+rVV10 relaxation in VASP, with the learned potential PET-MAD choosing the steps (80 atoms): 1,385 s on 16 vCPUs (AMD EPYC).", "r²SCAN+rVV10 single point in VASP, after a rough start in RPBE, 6 runs (80 to 82 atoms): 380 to 578 s each on 32 vCPUs (AMD EPYC).", "search for the step's paths with the learned potential PET-MAD and D3(BJ), 2 runs (82 atoms): 528 to 3,349 s each on 16 vCPUs (AMD EPYC, Intel Xeon).", "starts for a second search with the learned potential PET-MAD and D3(BJ), 2 runs (82 atoms): 272 to 273 s each on 8 vCPUs (AMD EPYC).", "searches for saddles and their ends with a learned potential, and not DFT, 2 runs (82 atoms): 65 to 146 s each on one shared H100.", "r²SCAN+rVV10 relaxation in VASP, with the learned potential PET-MAD choosing the steps, 5 runs (80 to 82 atoms): 251 to 612 s each on 32 vCPUs (AMD EPYC).", "r²SCAN+rVV10 relaxation of a molecule in VASP, with the learned potential PET-MAD choosing the steps (2 atoms): 123 s on 8 vCPUs (AMD EPYC).", "r²SCAN+rVV10 single point of a molecule in VASP, after a rough start in RPBE (2 atoms): 95 s on 8 vCPUs (AMD EPYC).", "r²SCAN+rVV10 search for saddles and their ends in VASP, with the learned potential PET-MAD choosing the steps, 2 runs (82 atoms): 25,049 to 35,730 s each on 32 vCPUs (AMD EPYC).", "search for the lowest product with the learned potential PET-MAD and D3(BJ), 2 runs (82 atoms): 177 to 408 s each on 16 vCPUs (AMD EPYC, Intel Xeon).", "rev-vdW-DF2 single point of a molecule in VASP, after a rough start in RPBE (2 atoms): 82 s on 8 vCPUs (AMD EPYC).", "RPBE single point of a molecule in VASP, after a rough start in RPBE (2 atoms): 48 s on 8 vCPUs (AMD EPYC).", "HSE06-D3(BJ) single point of a molecule in VASP, after a rough start in RPBE (2 atoms): 30 s on 8 vCPUs (AMD EPYC).", "rev-vdW-DF2 single point in VASP, after a rough start in RPBE, 3 runs (80 to 82 atoms): 252 to 271 s each on 32 vCPUs (AMD EPYC).", "RPBE single point in VASP, after a rough start in RPBE, 3 runs (80 to 82 atoms): 216 to 258 s each on 32 vCPUs (AMD EPYC, Intel Xeon).", "HSE06-D3(BJ) single point in VASP, after a rough start in RPBE, 3 runs (80 to 82 atoms): 1,121 to 2,180 s each on 32 vCPUs (AMD EPYC, Intel Xeon).", "r²SCAN+rVV10 force constants by finite differences in VASP, 3 runs (80 to 82 atoms): 8,407 to 13,709 s each on 32 vCPUs (AMD EPYC, Intel Xeon).", "r²SCAN+rVV10 force constants by finite differences in VASP (2 atoms): 323 s on 8 vCPUs (AMD EPYC).", "search for open lines to the bond with the learned potential PET-MAD and D3(BJ) (82 atoms): 354 s on 16 vCPUs (Intel Xeon).", "r²SCAN+rVV10 search for a direct attack in VASP, with the learned potential PET-MAD choosing the steps (82 atoms): 11,203 s on 32 vCPUs (Intel Xeon).", "search for an intact product with the learned potential PET-MAD and D3(BJ) (82 atoms): 255 s on 16 vCPUs (AMD EPYC)."]}